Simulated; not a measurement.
{"formula": "HfCoIr", "space_group": "Imma", "property": "magnetic ordering temperature, exchange couplings and magnons", "method": {"name": "r²SCAN linear response, with a classical Monte Carlo", "program": "The DFT code and UppASD 6.0.2"}, "notes": ["The spins are turned slightly, with all the electrons free to relax, and the energy is mapped on E = −Σ J e·e over pairs of unit vectors, so a positive J favours parallel spins.", "The Curie–Weiss temperature is much rougher than an ordering temperature, and can have the wrong sign where couplings compete.", "A coupling's neighbours are the number of such pairs that an atom of its first site has, on average.", "The values leave out spin–orbit coupling.", "The remaining notes are on the crystal's structure and ground state.", "r²SCAN puts the magnetic metals Cr, Fe and Co too low in energy beside many of their compounds, so one that has been made can seem unstable, most of all where that element is among its competing phases.", "r²SCAN can give a metal moments that are too large, or that the real one lacks, and can choose the wrong order."], "values": {"curie_temperature_K": 506, "mean_field_temperature_K": 695, "curie_weiss_temperature_K": 695, "model_keeps_the_order": true, "magnon_bandwidth_meV": 353, "spin_wave_stiffness_meV_Å2": 607, "exchange_stiffness_pJ_per_m": 9.6, "mean_spins_with_what_they_induce_μB": {"Co": 1.81}, "chief_couplings": [{"pair": "Co–Co", "distance_Å": 2.43, "neighbours": 2, "J_meV": 52.0}, {"pair": "Co–Co", "distance_Å": 4.42, "neighbours": 4, "J_meV": 11.3}, {"pair": "Co–Co", "distance_Å": 5.05, "neighbours": 4, "J_meV": 4.5}, {"pair": "Co–Co", "distance_Å": 5.05, "neighbours": 4, "J_meV": -2.2}, {"pair": "Co–Co", "distance_Å": 5.33, "neighbours": 2, "J_meV": 1.9}, {"pair": "Co–Co", "distance_Å": 6.57, "neighbours": 8, "J_meV": 1.3}]}, "structure": {"cell": {"a": 4.863, "b": 5.328, "c": 7.065}, "sites": [["Hf", "4e", 0, 0.25, 0.6181], ["Co", "4c", 0.25, 0.25, 0.25], ["Ir", "4a", 0, 0, 0]], "relaxed_in": "r²SCAN", "starting_structure": "a calculated one from the Alexandria database"}, "ground_state": {"method": "r²SCAN", "program": "dft", "energy_above_hull_meV_per_atom": 89, "magnetic_order": "ferromagnetic"}, "notes_on_the_results": {"notes": ["In this calculation it is a metal. The moment on Ir (0.22 μB) counts as induced, and not as a spin. Induced moments are by Hirshfeld's partitioning.", "All of one atom's couplings add up to: Co +180 meV. The model fades them out between 12 and 24 Å, and each sum is of the faded ones, though the chief couplings are given whole.", "In the model this order is stable against every small turn, so no spiral, canting or other order lies lower.", "The magnons are from linear spin-wave theory without anisotropy. Their stiffness is the geometric mean of three principal values that run from 450 to 810 meV Å². The higher magnons would be broadened by the electrons' spin flips.", "The response is on a k-mesh of 1,000 points, with a smearing of 0.1 eV.", "A metal's distant couplings converge slowly. In our test on 142 metals of up to 16 atoms, by the force theorem, a k-mesh 1.5 times as fine, with the couplings faded out by 36 Å, changed the mean-field temperature by a median 1%. It changed those stiffnesses and magnon speeds that we would give as values by a median 3%, and one in ten by over 14%, and it reversed the order's stability against small turns in 9 of the metals."]}, "run_times": {"this_property": ["r²SCAN single point (6 atoms, 192 k-points, spin-polarised, light settings): 11 s on 4 vCPUs (AMD EPYC).", "r²SCAN single point with exchange couplings (6 atoms, 10×10×10 k-mesh, spin-polarised): 9.2 min on 8 vCPUs (Intel Xeon).", "UppASD, classical Heisenberg Monte Carlo temperature scan with the model's ground state and spin waves (2 spins and 1,264 couplings per cell, supercells of some thousands of spins): 4.5 min on 4 vCPUs (Intel Xeon).", "Together these used 93 vCPU-minutes."]}}